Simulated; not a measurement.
{"formula": "CsHgAsCl6", "space_group": "P312", "property": "band gap", "method": {"name": "HSE06, without phonons or spin–orbit coupling, but for the values that name the coupling", "program": "dft", "known_error": "In our tests on 150 semiconductors to which it gave 1 to 4 eV, HSE06 missed the measured gap by 0.3 eV on average, and was up to about 1 eV too narrow in ionic ones."}, "notes": ["HSE06's band edges were sought on its k-mesh, at points where the ground state's bands lie at or near their edges, and where its own levels pointed to a narrower gap. So a place that symmetry doesn't fix is usually taken from those bands, and is only rough.", "The change that spin–orbit coupling makes to the gap is from HSE06 made self-consistent with it.", "Coordinates of k are in the reciprocal axes of the conventional cell."], "structure": {"cell": {"a": 6.702, "c": 7.689}, "sites": [["Cs", "1a", 0, 0, 0], ["Hg", "1d", "1/3", "2/3", 0.5], ["As", "1f", "2/3", "1/3", 0.5], ["Cl", "6l", 0.378, 0.0186, 0.3078]], "relaxed_in": "r²SCAN+rVV10", "starting_structure": "a calculated one from the Alexandria database"}, "values": {"band_gap_eV": 3.81, "gap_type": "indirect", "valence_top_at": "A", "conduction_bottom_at": "Γ", "least_direct_gap_eV": 4.01, "least_direct_gap_at": "near k = (0, 0, 0.25)", "band_gap_with_spin_orbit_eV": 3.81, "least_direct_gap_with_spin_orbit_eV": 4.0}, "ground_state": {"method": "r²SCAN+rVV10", "program": "dft", "energy_above_hull_meV_per_atom": 99, "band_gap_eV": 3.1, "band_gap_with_spin_orbit_eV": 3.1, "magnetic_order": "none"}, "run_times": {"this_property": ["HSE06 single point with band energies, 2 runs (9 atoms, 3×3×3 k-mesh): 21 s (bands at 2 k-points) and 24 s (bands at 6 k-points) on 16 vCPUs (Intel Xeon).", "HSE06+SOC single point with band energies (9 atoms, 3×3×3 k-mesh, bands at 2 k-points): 3.0 min on 16 vCPUs (Intel Xeon).", "Together these used 61 vCPU-minutes."]}}